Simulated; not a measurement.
{"formula": "HfO2", "space_group": "P2_1/c", "property": "point defect", "of": {"defect": "Na on Hf's site"}, "method": {"name": "DD-RSH-CAM supercell at one k-point, with the atoms relaxed from where r²SCAN left them after a search in PBEsol, and corrected for its size, with r²SCAN's changes of energy in a larger supercell of 144 atoms", "program": "VASP 6.6.1, with our DFT code for the band gap and the permittivities, and pydefect 0.10.1 for the correction", "known_error": "This sort of defect wasn't checked systematically, but donors' levels deeper than 0.1 eV were 0.4 eV from measured ones on average, and anion vacancies' 0.2 eV; those tests had no larger supercell and no relaxation in the hybrid. This method failed a later check on impurities of many sorts, though it would have passed without the cases in Ge. It missed 6 of 24 measured levels, and we allowed at most a fifth. With each missed one put at a band edge, it was off by 19% of the gap on average, and a guess of mid-gap by 28%. That leaves out 82 more, which it hadn't settled or hadn't been run for. Of the 17 in hosts other than Ge it missed 3, and was off by 14%, against that guess's 25%."}, "notes": ["Charges from +1 to −3 were calculated, in a supercell of 72 atoms whose images lie 9.5 Å apart. There, at one mean-value k-point, away from Γ, VASP relaxed 55 defect structures with PBEsol, and then, with r²SCAN, the best at each charge that the defect held. A relaxation stops, often at its first step in the second functional, once it is predicted to gain under 4 meV more in the first or 8 meV in the second, and that gain is counted. One that runs out of steps may have up to 50 meV left. The size correction (after Kumagai and Oba) uses a static permittivity of 15 to 20 by axis.", "This Na has no valence electron left to give once the defect's charge is −3, so at −1 and +1 the further holes are on the host's atoms. Only the nearest neighbours are listed, so longer bonds may be left out.", "The remaining notes are on the crystal's structure and ground state.", "The gap in r²SCAN is typically 20 to 30% too narrow, by our tests."], "caution": "Some of these results are doubtful; see the notes after them.", "values": {"host_band_gap_eV": 6.87, "stable_charges": [1, 0, -1, -3], "further_charges_may_be_stable": true, "transition_levels": [{"charges": "+1/0", "above_valence_band_eV": 1.36, "below_conduction_band_eV": 5.51}, {"charges": "0/-1", "above_valence_band_eV": 2.25, "below_conduction_band_eV": 4.61}, {"charges": "-1/-3", "above_valence_band_eV": 2.3, "below_conduction_band_eV": 4.56}]}, "structure": {"cell": {"a": 5.115, "b": 5.181, "c": 5.296, "beta": 99.48}, "sites": [["Hf", "4e", 0.2238, 0.0419, 0.2918], ["O", "4e", 0.0519, 0.7424, 0.5216], ["O", "4e", 0.4302, 0.1667, 0.6556]], "relaxed_in": "r²SCAN", "starting_structure": "a measured one from the Crystallography Open Database"}, "ground_state": {"method": "r²SCAN", "program": "our DFT code", "energy_above_hull_meV_per_atom": 0, "magnetic_order": "none"}, "notes_on_the_results": {"notes": ["VASP then relaxed the perfect cell and six of the defect's structures in DD-RSH-CAM, on the same lattice. The perfect cell's atoms moved by up to 0.05 Å, which gained 0.12 eV, and the defect's structures were given the same moves beforehand. The valence-band top is the perfect cell's highest level, moved by r²SCAN's step from its k-point to the true top. The gap of 6.87 eV is DD-RSH-CAM's by our DFT code on r²SCAN's structure, plus the 0.10 eV by which relaxing widened it at the cell's k-point. These values leave out spin–orbit coupling, which hardly changes the ground state's gap. DD-RSH-CAM's share of exact exchange falls from 100% at short range to 22% at long range, which is the inverse of the crystal's electronic permittivity, and is half way between at 0.3 Å. Where a band edge is made of d levels whose shell isn't full, DD-RSH-CAM's gap can be far too wide: by 1 to 3 eV in the monoxides from MnO to NiO (Liu et al., 2020, J. Phys.: Condens. Matter 32, 015502). In our tests it is 0.7 eV too wide in TiO₂, whose shell is empty, and in LiCoO₂, whose cobalt has no moment, it is 6.5 eV where HSE06 gives 4.2.", "With r²SCAN, VASP also relaxed the states that are stable or nearly so in a larger supercell, of 144 atoms whose images lie 12.4 Å apart, and corrected them likewise. That changed their energies by +0.03 eV at +1, +0.08 eV at −1, +0.02 eV at −2 and +0.05 eV at −3. DD-RSH-CAM wasn't run in that cell, and its energies at those charges are given the same changes.", "As the Fermi level rises through the gap, the defect's charge goes from +1 to 0, then −1, then −3. (+1/0) lies 1.36 eV above the valence-band top and 5.51 eV below the conduction-band bottom. (0/−1) lies 2.25 eV above the valence-band top and 4.61 eV below the conduction-band bottom. (−1/−3) lies 2.30 eV above the valence-band top and 4.56 eV below the conduction-band bottom. It takes more than one electron at once, but there the charge −2 lies 0.02 eV higher, so near that a negative U isn't shown.", "Counting from the valence-band top, the study from r²SCAN's energies, in HSE06's gap of 5.7 eV, has (+1/−1) unsettled at 0.87 eV; (−1/−2) unsettled at 1.20 eV; (−2/−3) at 1.64 eV. That puts (−2/−3) 4.05 eV below HSE06's conduction-band bottom. That study's energy at a charge of −2 isn't plain r²SCAN's, whose self-interaction tends to spread a carrier. The trapped hole's energy is taken from its orbital, as calculated in the same structure without that carrier. Not all of that study's levels are settled.", "At a charge of −3, it has 7 O at 2.20 to 2.48 Å, where Hf had 7 O at 2.04 to 2.26 Å. At a charge of −1, it has 7 O at 2.20 to 2.42 Å, where Hf had 7 O at 2.04 to 2.26 Å, and one O atom has moved 1.0 Å off its site, and two O have formed a bond of 1.46 Å. At a charge of 0, with one unpaired electron and 88% of the atoms' spin on two O, it has 7 O at 2.16 to 2.43 Å, where Hf had 7 O at 2.04 to 2.26 Å, and lies 0.3 Å off the site, and one O atom has moved 1.1 Å off its site, and two O have formed a bond of 1.31 Å. At a charge of +1, it has 5 O at 2.06 to 2.20 Å, where Hf had 7 O at 2.04 to 2.26 Å (of which 2 O are now 2.52 to 2.60 Å away), and lies 0.7 Å off the site, and one O atom has moved 1.5 Å off its site, and two O have formed a bond of 1.39 Å.", "The defect's own relaxation in DD-RSH-CAM gained 0.21 eV at +1, 0.16 eV at 0, 0.06 eV at −1, 0.86 eV at −2 and 0.03 eV at −3. With self-interaction taken out, the study in r²SCAN traps a hole 1.64 eV from the valence-band top, at a charge of −2. Methods can differ by half an eV or more on such a carrier, even on one structure.", "The following capture's numbers are only for information, and aren't settled, since one of its two states isn't counted as stable. At a charge of −1 the defect can capture an electron from the conduction-band bottom, which frees 4.54 eV. The atoms then move, by 6.7 amu^½ Å in mass-weighted distance, and give 4.37 eV to phonons, so the emission peaks at 0.17 eV. Of that relaxation, 0.29 eV is the correction for the cell's size, mostly for the ions' polarisation beyond it. The motion and its forces are only those within the cell. By the forces that set off that motion, the phonons' mean energy is 40 meV, and so the Huang–Rhys factor is 108. That makes the band 0.99 eV wide at half its height in the cold, and 1.22 eV at 300 K. The two states' parabolas cross 0.00 eV up, which is the classical barrier to capture without light. Any error in DD-RSH-CAM's gap passes into these energies. This capture is at the level (−1/−2), 2.32 eV above the valence-band top and 4.54 eV below the conduction-band bottom. That isn't among the levels above, since the state at a charge of −2 misses being stable by 0.02 eV where it comes nearest. In that state, with one unpaired electron and 81% of the atoms' spin on one O, it has 7 O at 2.19 to 2.49 Å, where Hf had 7 O at 2.04 to 2.26 Å.", "The functionals HSE06 and DD-RSH-CAM agree that this defect can turn positive (a donor level) or negative (an acceptor level), and that it is stable at a charge of +1, 0, −1 and −3. A level counts here however deep it is, and needn't dope the crystal. Further charges may be stable in DD-RSH-CAM. The defect has no settled list of charges in r²SCAN. Of the levels that can be compared, (+1/0) differs most: HSE06 and DD-RSH-CAM put it 11% and 20% of the way up their gaps, and differ by 9% of the gap. Levels that aren't settled in r²SCAN are left out of this comparison, and the functionals may differ more on those. These results aren't independent: each hybrid starts from r²SCAN's structures and spins and tries no other charge, and r²SCAN takes HSE06's band edges.", "Across a series of dopants on Hf's site in this crystal, r²SCAN and HSE06 agree on the trend of the levels that both give as values. Among 7 dopants, 18 pairs of those levels have the same charges and lie at least 5% of the gap apart in some functional, and both put 18 of these pairs in the same order. That leaves out any level that one of them doesn't settle, on which they may agree less. On whether a dopant can turn positive, negative, both or neither anywhere in the gap, they agree for 7 of the 7 whose stable charges both give. DD-RSH-CAM has too few of those levels to be compared."]}, "run_times": {"this_property": ["Our DFT code, r²SCAN DFPT permittivity and Born charges with their ground state (12 atoms, 72 k-points, further k-points of its own for the field's response): 16 s on 4 vCPUs (AMD EPYC 9R45).", "Our DFT code, RPA@r²SCAN dielectric matrix at one q-point with its ground state (12 atoms, 4 k-points, 1,243 empty bands, 150 eV screening cutoff): 13 s on 16 vCPUs (AMD EPYC).", "Our DFT code, DD-RSH-CAM single point (12 atoms, 40 k-points): 39 s on 16 vCPUs (AMD EPYC).", "Our DFT code, DD-RSH-CAM's screened stand-in single point with band energies (12 atoms, 40 k-points, bands at 5 k-points): 72 s on 16 vCPUs (AMD EPYC).", "Our DFT code, r²SCAN single point (12 atoms, 72 k-points): 15 s on 4 vCPUs (Intel Xeon).", "Our DFT code, HSE06 single point with band energies (12 atoms, 40 k-points, bands at 5 k-points): 63 s on 16 vCPUs (Intel Xeon).", "Our DFT code, r²SCAN single point with band energies (12 atoms, 126 k-points, bands at 4 k-points): 15 s on 4 vCPUs (Intel Xeon).", "Our DFT code, r²SCAN DFPT Γ-point phonons, permittivity and Born charges with their ground state (12 atoms, 72 k-points, further k-points of its own for the field's response): 29 s on 16 vCPUs (Intel Xeon).", "pydefect, finite-size charge corrections, 75 runs: 1 to 6 s each on 4 vCPUs, summing to 3.0 min.", "Its runs, timed or not, include those on the perfect crystal, and the semilocal search for the defect's structures."]}}